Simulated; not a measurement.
{"formula": "CoCu3Ga6", "space_group": "P3m1", "property": "relaxed structure and formation energy", "method": {"name": "r²SCAN", "program": "dft", "known_error": "On alloys and other crystals with few anions or none in our tests, it missed measured formation enthalpies by 0.05 eV per atom and volumes by 1.5% on average. Its competing phases and elements may have used any of our builds. Put on one zero, their energies agreed within 0.13 meV per atom in nine of ten, but about one magnetic run in fifty ended in another state."}, "notes": ["A learned potential took the relaxation's first steps, and DFT finished it. No distortion of lower symmetry was looked for, except any that an order of spins or orbitals brings, so the crystal may be unstable against one.", "The hull is built from a list of measured and predicted phases of these elements, in the same method. Most of those were relaxed by a learned potential and then loosely by DFT, which in a few left the potential's cell as it was.", "In our tests the cohesive energies of 22 transition metals missed by 0.4 eV per atom on average, and a compound carries its elements' errors in proportion.", "The states at the Fermi level are averaged over about 0.1 eV.", "A label such as Cu1 counts that element's sites, in the structure's order.", "The formation energy is relative to ferromagnetic fcc Co (lower in r²SCAN than its usual form), fcc Cu and α-Ga.", "Our list of phases has no other structure of this formula, so none was compared.", "r²SCAN puts the magnetic metals Cr, Fe and Co too low in energy beside many of their compounds, so one that has been made can seem unstable, most of all where that element is among its competing phases. In our tests, the formation energies of CoSb, Co₂P, Zr₂Co, HfCo₂, FeGe, FeSi and Cr₃Si lay about 0.1 to 0.2 eV per atom above measured ones, but those of Pt's alloys with Cr or Fe (CrPt₃, FePt, FePt₃ and Fe₃Pt) lay about as far below."], "values": {"formation_energy_eV_per_atom": -0.13, "energy_above_hull_meV_per_atom": 19, "cohesive_energy_eV_per_atom": 3.47, "band_gap_eV": 0.0, "states_at_fermi_level_per_eV_per_atom": 0.22, "unenhanced_sommerfeld_coefficient_mJ_per_K2_per_mol_of_atoms": 0.53, "density_g_per_cm3": 7.73, "volume_Å3_per_atom": 14.35, "magnetic_order": "none", "dimensions_of_bonding": 3, "is_polar": true, "nearest_neighbours_Å": {"Co–Ga": 2.39, "Cu–Ga": 2.4}, "neighbours": {"Co": "8 Ga (2 at 2.39, 3 at 2.40 and 3 at 2.61 Å) and 3 Cu at 2.74 Å", "Cu1 and Cu3": "8 Ga at 2.47 to 2.64 Å and 3 Cu at 2.76 Å", "Cu2": "8 Ga at 2.40 to 2.58 Å and 3 Co at 2.74 Å", "Ga1": "1 Co at 2.39 Å, 4 Cu (1 at 2.47 and 3 at 2.58 Å) and 6 Ga (3 at 2.74 and 3 at 3.11 Å)", "Ga2": "1 Co at 2.39 Å, 4 Cu (1 at 2.58 and 3 at 2.64 Å) and 6 Ga (3 at 2.71 and 3 at 3.00 Å)", "Ga3": "5 Cu (1 at 2.40, 1 at 2.51 and 3 at 2.61 Å) and 6 Ga (3 at 2.74 and 3 at 2.99 Å)", "Ga4": "2 Cu at 2.45 and 2.47 Å, 3 Co at 2.61 Å and 6 Ga (3 at 2.71 and 3 at 2.78 Å)", "Ga5": "3 Co at 2.40 Å, 3 Cu at 2.57 Å and 6 Ga (3 at 2.78 and 3 at 3.11 Å)", "Ga6": "6 Cu (3 at 2.47 and 3 at 2.48 Å) and 6 Ga (3 at 2.99 and 3 at 3.00 Å)"}, "lowest_mixture_of_other_formulas": [{"formula": "CoCuGa3", "space_group": "P3m1", "share_of_atoms": 0.5, "formation_energy_eV_per_atom": -0.192, "structure_is_from": "our own calculations"}, {"formula": "CuGa2", "space_group": "Fm-3m", "share_of_atoms": 0.3, "formation_energy_eV_per_atom": -0.099, "structure_is_by_analogy": true}, {"formula": "CuGa", "space_group": "C2/m", "share_of_atoms": 0.2, "formation_energy_eV_per_atom": -0.116, "structure_is_from": "our own calculations"}], "energy_above_that_mixture_meV_per_atom": 19}, "structure": {"cell": {"a": 4.106, "c": 9.827}, "sites": [["Co", "1a", 0, 0, 0], ["Cu", "1a", 0, 0, 0.4945], ["Cu", "1b", "1/3", "2/3", 0.1391], ["Cu", "1b", "1/3", "2/3", 0.6386], ["Ga", "1a", 0, 0, 0.243], ["Ga", "1a", 0, 0, 0.7567], ["Ga", "1b", "1/3", "2/3", 0.3836], ["Ga", "1b", "1/3", "2/3", 0.89], ["Ga", "1c", "2/3", "1/3", 0.0379], ["Ga", "1c", "2/3", "1/3", 0.5692]], "relaxed_in": "r²SCAN", "before_relaxation": {"source": "a calculated one, made by putting other elements into a structure from the Materials Project or the Crystallography Open Database and relaxing it with the learned potential PET-OMat", "space_group": "P3m1", "cell": {"a": 4.161, "c": 10.007}, "sites": [["Co", "1a", 0, 0, 0], ["Cu", "1a", 0, 0, 0.4946], ["Cu", "1b", "1/3", "2/3", 0.1391], ["Cu", "1b", "1/3", "2/3", 0.6399], ["Ga", "1a", 0, 0, 0.2422], ["Ga", "1a", 0, 0, 0.7575], ["Ga", "1b", "1/3", "2/3", 0.3838], ["Ga", "1b", "1/3", "2/3", 0.89], ["Ga", "1c", "2/3", "1/3", 0.0381], ["Ga", "1c", "2/3", "1/3", 0.5674]]}}, "notes_on_the_results": {"notes": ["The CuGa₂ in the mixture lies 21 meV per atom below a measured form, which is in space group P4/mmm (COD 1524302).", "The relaxed crystal is itself among the listed phases, one built by analogy with a form of CoCu₃Al₆.", "No lower state came from starting with parallel or opposed spins."]}, "run_times": {"relaxation_and_ground_state": ["The learned potential PET-OMat, first guess at the structure, which DFT may not use (10 atoms): 15 s on 4 vCPUs (Intel Xeon).", "r²SCAN single point, 7 runs (10 atoms): from 14 s (243 k-points, light settings) to 32 s (576 k-points) on 4 vCPUs (AMD EPYC), summing to 2.5 min.", "r²SCAN single point, 3 runs (20 atoms, 144 k-points, spin-polarised, light settings): 17 to 40 s each on 16 vCPUs (AMD EPYC), summing to 91 s.", "r²SCAN relaxation (10 atoms, 243 k-points, 5 steps): 10 s on 16 vCPUs (AMD EPYC).", "r²SCAN single point with band energies (10 atoms, 400 k-points, bands at 192 k-points): 16 s on 16 vCPUs (AMD EPYC).", "Together these used 42 vCPU-minutes."]}}